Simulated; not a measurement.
{"material": "amorphous SiO₂/largely crystalline HfO₂ with an oxide layer of 50% Tc and 50% Y, at 3.6×10¹⁴ cations/cm²", "family": "thinner and thicker dipole layers between amorphous silica and largely crystalline hafnia", "design": {"dopant": "Tc", "codopant": "Y", "share": 50, "cations": 4}, "added_cations_1e14_per_cm2": {"Tc": 1.81, "Y": 1.81}, "method": "Learned potentials made this structure. NEP89 quenched the two films, and PET-MAD relaxed them, and then, with every mass set to 25 u, melted the middle of the stack at 5000 K, held it at 3200 K for 4.5 ps, cooled it to 1400 K in 9 ps and then to 100 K, and relaxed it. r²SCAN at 500 eV (PAW, Γ point, dipole correction) then relaxed it for up to 12 steps, towards 0.12 eV/Å. Atoms tagged 0 stayed where the potentials put them, and those tagged 2 moved as one body. The undoped stacks' and crystalline oxides' values were calculated beforehand in the DFT code, with the same PAW files. A threshold shift is the vacuum step of a blank, which is the same stack with a layer of HfO₂, less this stack's. In trials with Tc alone, at eight cations a cell, no chain of bonds joined the silica to the hafnia in 8 of 11 cells. The shift of such a cell is that of two separate faces with the oxide between them, and not of a bonded gate stack. The blank's layer has as many cations as this one. What HSE06 adds to the blank is taken from a blank with eight. No cell was tested for whether bonds still join the silica to the hafnia.", "check_against_measurements": "At this dose the method failed its check. With La, Al and Y, mean shifts from the blank were 0.165 V off, where predicting no shift gives 0.166, though the three came out in the measured order. From the stack with no layer, which wasn't the check's zero, they were 0.05 V off. The measured values were interpolated or scaled from other doses, and the other elements and quantities are unchecked at this one. No measured shift was compared for Tc. Measured with Y alone, in other stacks: −0.14 V for 0.1 nm of its oxide, and −0.22 V for 0.7 nm (Zheng et al., IEEE Transactions on Electron Devices, 2022).", "limits": "There is no silicon channel, gate metal or fixed charge, and the layer was put at the interface by hand. The potentials have no explicit long-range electrostatics. PET-MAD's energies favour large dipoles more than r²SCAN's do, so it probably exaggerates differences between layers. The slab's free faces can set its gap. The melt's height is fixed by an assumed volume for each oxide, which the added thickness mostly repeats.", "note": "This is one small glass. Its step scatters from glass to glass by 0.6 to 1.2 V, depending on the layer, so only the mean of many is a prediction. A state's shares are as the DFT code divides it among the atoms, and another division would give other shares.", "zero_of_the_shifts": "The blank only adds HfO₂ to HfO₂, which should shift nothing, yet its vacuum step lies 0.21 ± 0.05 V from that of the stack with no layer, for an unknown cause. So the zero of these shifts is unsure by about that much, and those from the blank were mostly more negative than the measured ones.", "threshold_shift_of_all_cells_V": {"mean": -0.266, "standard_error": 0.083, "cells": 114, "mean_from_the_stack_with_no_layer": -0.044}, "r2SCAN": {"vacuum_step_hafnia_less_silica_eV": -1.058, "slab_gap_eV": 0.978, "highest_filled_state_shares": {"Si": 0.0, "O": 0.96, "Hf": 0.04, "Y": 0.0, "Tc": 0.0}, "lowest_empty_state_shares": {"Si": 0.0, "O": 0.49, "Hf": 0.01, "Y": 0.01, "Tc": 0.48}, "threshold_shift_V": -0.686, "largest_force_left_eV_per_angstrom": 0.117, "dopants": {"Tc": {"effective_coordination_number": 4.12, "oxygen_bond_angstrom": 1.753, "share_of_its_oxygens_on_Si": 0.11, "share_of_its_oxygens_on_Hf": 0.56}, "Y": {"effective_coordination_number": 4.66, "oxygen_bond_angstrom": 2.239, "share_of_its_oxygens_on_Si": 0.55, "share_of_its_oxygens_on_Hf": 0.27}}, "Si_O_Si_bridges": 44, "oxygens_on_one_Si": 8, "O_O_bonds": 0}, "structure_from_the_learned_potentials": {"cell_angstrom": [10.5, 10.5, 29.0], "elements": "Si O O O O O O Si O Si O O Si O Si Si O O O O O O O Si O Si Si Si O Si O O Si O Si O O O Si Si O O O O O O Si Si O O O O O O Si Si O O O O O Si Si O O O O Si O Si O Si O Hf Hf O Hf Hf Hf O O Hf Hf O O Hf Hf O Hf O O O O O O O Hf O Hf Hf O O O Hf O O O O O O Hf O O Hf O O O Hf O O O Hf O O O Hf O Hf O O O O O O O Hf Hf O Hf Hf O O O O O O O O O O O Y Tc O Y Tc O O", "tags": "00010101010100010110011010101001110000010110100111100011001011001011111012222121222122121121212221111221221122111111122222211221112121211221211111111111111111", "positions_angstrom": [[4.192, 7.309, 6.414], [10.113, 2.678, 7.09], [5.676, 0.878, 5.292], [4.0, 5.15, 11.946], [7.445, 2.252, 6.797], [4.005, 7.8, 12.691], [2.158, 2.069, 6.568], [4.773, 8.942, 11.866], [2.629, 6.923, 6.186], [2.16, 4.252, 13.814], [1.363, 6.406, 8.514], [2.374, 6.947, 10.883], [7.486, 5.762, 8.748], [6.693, 7.176, 8.635], [5.198, 10.013, 6.111], [8.254, 0.33, 9.944], [8.448, 8.192, 6.547], [7.853, 5.467, 10.257], [0.281, 5.458, 10.95], [10.499, 6.681, 6.146], [5.989, 3.708, 5.424], [3.914, 3.246, 10.092], [0.072, 8.046, 10.408], [3.377, 1.341, 7.364], [9.417, 8.395, 12.864], [1.363, 6.176, 6.886], [4.74, 2.66, 14.072], [5.959, 2.256, 6.174], [6.242, 9.461, 12.506], [1.162, 3.162, 7.25], [6.44, 9.789, 7.132], [8.765, 4.179, 12.238], [0.958, 6.714, 10.092], [9.297, 10.382, 11.088], [8.837, 1.728, 7.394], [5.156, 6.067, 6.054], [8.263, 9.516, 8.95], [6.666, 4.734, 7.794], [5.213, 7.354, 9.252], [10.223, 4.859, 12.35], [4.788, 8.552, 5.507], [6.162, 3.965, 11.302], [4.909, 5.8, 9.731], [4.737, 2.256, 7.274], [6.858, 0.782, 10.747], [1.644, 3.34, 8.805], [6.424, 5.077, 6.2], [5.849, 0.55, 11.992], [5.64, 1.708, 13.072], [1.789, 1.997, 11.157], [0.778, 3.763, 13.026], [8.926, 6.031, 8.064], [8.643, 1.626, 9.002], [3.774, 10.405, 6.78], [4.749, 4.486, 10.681], [7.396, 4.959, 11.723], [4.245, 7.67, 8.011], [7.83, 5.786, 5.699], [5.091, 8.425, 10.395], [1.404, 4.589, 6.563], [2.006, 4.303, 15.382], [10.228, 9.125, 11.641], [8.938, 6.659, 6.554], [8.978, 0.225, 6.782], [4.313, 0.747, 18.265], [2.813, 1.052, 8.861], [0.835, 6.575, 15.947], [2.514, 2.383, 9.814], [1.048, 9.848, 12.188], [3.165, 6.486, 12.202], [7.03, 6.157, 12.718], [8.029, 9.513, 7.34], [4.526, 5.919, 16.171], [9.638, 1.461, 23.282], [4.39, 9.294, 22.181], [0.892, 7.855, 23.705], [6.139, 1.459, 23.282], [2.588, 4.046, 19.501], [9.638, 6.71, 23.281], [3.136, 3.843, 17.533], [2.64, 8.177, 21.888], [7.888, 9.297, 22.184], [2.64, 6.707, 23.278], [0.715, 4.303, 20.137], [0.886, 5.414, 23.647], [0.889, 4.043, 22.179], [6.104, 5.422, 19.596], [7.884, 5.417, 23.654], [5.356, 7.827, 16.623], [2.211, 2.136, 19.167], [7.89, 2.609, 23.708], [10.097, 5.992, 13.546], [6.14, 2.929, 21.893], [1.258, 8.576, 14.358], [7.89, 7.858, 23.708], [4.389, 7.855, 23.707], [7.888, 4.047, 22.182], [7.682, 3.374, 16.026], [6.133, 10.436, 19.256], [3.145, 1.87, 16.953], [7.188, 1.437, 18.685], [2.639, 2.927, 21.887], [4.387, 2.606, 23.706], [2.655, 5.697, 16.694], [7.884, 0.168, 23.657], [9.627, 0.208, 21.697], [4.48, 4.155, 20.109], [1.759, 0.283, 17.557], [0.892, 2.605, 23.706], [2.635, 0.203, 21.696], [3.021, 7.694, 19.229], [6.256, 4.367, 17.868], [6.55, 9.04, 17.814], [2.687, 0.253, 19.536], [7.865, 4.204, 20.016], [1.742, 1.386, 15.473], [5.583, 8.707, 15.004], [0.89, 9.293, 22.18], [9.638, 8.182, 21.893], [6.134, 0.206, 21.696], [0.886, 0.164, 23.649], [4.389, 4.044, 22.18], [2.636, 5.453, 21.695], [7.684, 6.651, 19.1], [3.299, 7.923, 17.292], [6.14, 6.707, 23.281], [6.133, 5.456, 21.695], [6.329, 4.788, 15.854], [9.51, 4.394, 17.941], [10.123, 7.286, 18.933], [4.39, 0.164, 23.652], [2.206, 5.932, 18.669], [6.14, 8.18, 21.893], [4.841, 6.887, 19.237], [9.627, 5.457, 21.696], [8.543, 8.357, 18.528], [7.967, 3.151, 17.947], [9.639, 2.931, 21.893], [2.639, 1.458, 23.279], [9.582, 5.473, 19.531], [4.389, 5.413, 23.651], [7.849, 9.421, 20.011], [9.871, 1.876, 17.194], [1.586, 9.128, 19.773], [9.896, 9.698, 17.293], [2.293, 5.873, 13.438], [4.493, 1.957, 15.502], [9.2, 8.07, 15.421], [6.986, 6.658, 15.881], [10.128, 0.387, 14.88], [3.195, 2.992, 13.445], [1.361, 1.22, 13.048], [0.076, 7.425, 14.616], [4.279, 9.431, 20.024], [7.338, 7.903, 13.914], [0.192, 0.565, 16.509], [4.289, 10.499, 11.697], [5.461, 4.065, 14.232]]}, "structure_after_r2SCAN": {"cell_angstrom": [10.5, 10.5, 29.0], "elements": "Si O O O O O O Si O Si O O Si O Si Si O O O O O O O Si O Si Si Si O Si O O Si O Si O O O Si Si O O O O O O Si Si O O O O O O Si Si O O O O O Si Si O O O O Si O Si O Si O Hf Hf O Hf Hf Hf O O Hf Hf O O Hf Hf O Hf O O O O O O O Hf O Hf Hf O O O Hf O O O O O O Hf O O Hf O O O Hf O O O Hf O O O Hf O Hf O O O O O O O Hf Hf O Hf Hf O O O O O O O O O O O Y Tc O Y Tc O O", "tags": "00010101010100010110011010101001110000010110100111100011001011001011111012222121222122121121212221111221221122111111122222211221112121211221211111111111111111", "positions_angstrom": [[4.192, 7.309, 6.414], [10.113, 2.678, 7.09], [5.676, 0.878, 5.292], [4.064, 5.217, 11.928], [7.445, 2.252, 6.797], [3.954, 7.836, 12.71], [2.158, 2.069, 6.568], [4.75, 8.943, 11.875], [2.629, 6.923, 6.186], [2.19, 4.227, 13.75], [1.363, 6.406, 8.514], [2.359, 6.953, 10.871], [7.486, 5.762, 8.748], [6.693, 7.176, 8.635], [5.198, 10.013, 6.111], [8.267, 0.324, 9.929], [8.448, 8.192, 6.547], [7.871, 5.464, 10.247], [0.283, 5.445, 10.941], [10.499, 6.681, 6.146], [5.989, 3.708, 5.424], [3.9, 3.26, 10.104], [0.042, 8.022, 10.352], [3.377, 1.341, 7.364], [9.498, 8.347, 12.828], [1.363, 6.176, 6.886], [4.829, 2.69, 13.935], [5.959, 2.256, 6.174], [6.23, 9.469, 12.479], [1.162, 3.162, 7.25], [6.44, 9.789, 7.132], [8.768, 4.143, 12.209], [0.949, 6.7, 10.078], [9.286, 10.357, 11.092], [8.837, 1.728, 7.394], [5.156, 6.067, 6.054], [8.263, 9.516, 8.95], [6.666, 4.734, 7.794], [5.213, 7.354, 9.252], [10.232, 4.811, 12.327], [4.788, 8.552, 5.507], [6.17, 3.964, 11.253], [4.9, 5.79, 9.678], [4.737, 2.256, 7.274], [6.848, 0.746, 10.671], [1.644, 3.34, 8.805], [6.424, 5.077, 6.2], [5.845, 0.53, 11.909], [5.689, 1.727, 12.93], [1.775, 1.993, 11.13], [0.806, 3.73, 12.987], [8.926, 6.031, 8.064], [8.643, 1.626, 9.002], [3.774, 10.405, 6.78], [4.757, 4.502, 10.656], [7.407, 4.94, 11.701], [4.245, 7.67, 8.011], [7.83, 5.786, 5.699], [5.092, 8.383, 10.426], [1.404, 4.589, 6.563], [2.078, 4.273, 15.32], [10.252, 9.1, 11.584], [8.938, 6.659, 6.554], [8.978, 0.225, 6.782], [4.615, 0.63, 18.037], [2.813, 1.052, 8.861], [1.004, 6.578, 15.843], [2.518, 2.386, 9.805], [1.099, 9.803, 12.08], [3.165, 6.506, 12.181], [7.062, 6.149, 12.688], [8.029, 9.513, 7.34], [4.724, 5.851, 16.028], [10.012, 1.37, 23.063], [4.764, 9.203, 21.962], [1.266, 7.764, 23.487], [6.513, 1.368, 23.064], [2.94, 3.941, 19.326], [10.012, 6.619, 23.062], [3.413, 3.775, 17.352], [3.014, 8.087, 21.67], [8.262, 9.206, 21.966], [3.014, 6.616, 23.059], [1.056, 4.177, 19.917], [1.26, 5.324, 23.429], [1.263, 3.953, 21.961], [6.454, 5.336, 19.388], [8.258, 5.326, 23.436], [5.553, 7.745, 16.574], [2.595, 2.023, 18.978], [8.264, 2.518, 23.49], [10.097, 5.937, 13.544], [6.514, 2.839, 21.674], [1.318, 8.538, 14.184], [8.265, 7.768, 23.49], [4.763, 7.764, 23.488], [8.262, 3.956, 21.964], [7.953, 3.358, 15.773], [6.489, 10.367, 19.051], [3.388, 1.788, 16.834], [7.485, 1.375, 18.421], [3.014, 2.836, 21.669], [4.761, 2.515, 23.488], [2.87, 5.643, 16.569], [8.258, 0.077, 23.438], [10.001, 0.117, 21.479], [4.845, 4.068, 19.898], [1.984, 0.212, 17.402], [1.266, 2.515, 23.487], [3.009, 0.112, 21.477], [3.33, 7.57, 19.146], [6.556, 4.296, 17.657], [6.873, 8.96, 17.636], [3.024, 0.126, 19.348], [8.219, 4.104, 19.778], [1.957, 1.332, 15.337], [5.693, 8.668, 14.962], [1.264, 9.203, 21.962], [10.012, 8.091, 21.674], [6.509, 0.116, 21.478], [1.26, 0.074, 23.431], [4.763, 3.954, 21.961], [3.01, 5.362, 21.477], [8.031, 6.557, 18.933], [3.506, 7.86, 17.204], [6.514, 6.616, 23.063], [6.507, 5.365, 21.476], [6.564, 4.741, 15.668], [9.826, 4.37, 17.68], [10.459, 7.202, 18.676], [4.764, 0.073, 23.434], [2.516, 5.833, 18.55], [6.514, 8.089, 21.675], [5.192, 6.805, 18.95], [10.001, 5.366, 21.477], [8.848, 8.258, 18.316], [8.296, 3.101, 17.692], [10.013, 2.84, 21.674], [3.014, 1.367, 23.061], [9.932, 5.387, 19.306], [4.763, 5.322, 23.432], [8.201, 9.348, 19.796], [10.155, 1.845, 17.111], [1.903, 9.029, 19.633], [10.125, 9.674, 17.132], [2.28, 5.857, 13.385], [4.674, 1.952, 15.349], [9.317, 8.045, 15.384], [7.184, 6.626, 15.757], [10.29, 0.446, 14.747], [3.272, 3.024, 13.352], [1.46, 1.14, 13.008], [0.166, 7.384, 14.55], [4.624, 9.327, 19.814], [7.427, 7.904, 13.86], [0.432, 0.53, 16.365], [4.273, 10.495, 11.656], [5.598, 4.064, 14.078]]}, "run_times": ["melt and quench of 2 cells with the learned potential PET-MAD, 64 runs (158 atoms): 2,080 to 5,128 s each on 4 vCPUs (AMD EPYC, Intel Xeon).", "r²SCAN relaxation, 128 runs (158 atoms): 125 to 677 s each on 16 vCPUs (AMD EPYC, Intel Xeon).", "HSE06 single point, 3 runs (158 atoms): 720 to 1,061 s each on 16 vCPUs (AMD EPYC)."]}